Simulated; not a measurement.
{"material": "amorphous Ta₀.₉La₀.₁O₁.₇₅N₀.₄₄ on 4H-SiC", "family": "amorphous insulators on GaN and silicon carbide", "design": {"channel": "4H-SiC", "host": "Ta", "guest": "La", "share": 0.1, "nitrogen": 0.2}, "what": "one periodic stack of amorphous Ta₀.₉La₀.₁O₁.₇₅N₀.₄₄ and 4H-SiC(0001), with two interfaces", "formula": "La3Ta26C120H24N15O59Si120", "method": "Quenched from the melt with the learned potential PET-MAD, and partly relaxed in r²SCAN with the channel's inner planes held. The barriers use this stack's line-up, HSE06 edges for the channel, and dielectric-dependent PBE0 edges for the vibrating glass. The channel is two mirrored halves, whose backs are capped with hydrogen and face each other across a gap.", "check_against_measurements": {"summary": "Barriers for holes were compared with 18 photoemission values from three groups, mostly of simple oxides on GaN. A change of insulator within one group's values was 0.63 eV off, against 1.03 eV for predicting no change, but among the metal oxides alone it was hardly better than predicting no change. Barriers for electrons failed the same check (1.6 eV off, no better than no change), and oxynitrides, the interface's own dipole and the other properties are unchecked.", "properties": {"barrier for holes": {"bar": "missed, with an error in a change of 0.63 eV, where 0.5 was allowed and predicting no change gives 1.03", "least_change_taken_as_resolved": "0.65 eV"}}, "failed": {"barrier for electrons": "an error in a change of 1.63 eV, against a bar of 0.50 and 1.60 for predicting no change"}}, "known_limit": "Against 12 measured cases on GaN and SiC, ten of this method's conduction edges were within about 0.8 eV, as often high as low. MgO's was about 3 eV too low, and that of an oxide of Al and Ti 1.5 eV too high. So a change in the barrier for electrons between insulators was no better than predicting none.", "caveats": ["By our own rule, a cell is partly crystallised if its cations' strongest Bragg peak is over half a perfect crystal's. Glassy ones have 0.15 to 0.4 of it, and some lie between.", "The hybrid's gaps of these glasses can miss those of real films by about 2 eV either way. Silica's is 9.9 eV against a measured 8.9 (Afanas'ev and Stesmans, 2000), and MgO's barriers on GaN are 2.3 eV for holes and 0.1 for electrons, against a measured 1.2 and 2.8 (Supardan and colleagues, 2019)."], "quench_ps": 13.8, "partly_crystallised": false, "strongest_bragg_peak_of_the_cations": 0.351, "barriers_ev": {"electrons": -0.059, "holes": 1.31}, "r2scan_gap_at_one_k_point_ev": 2.421, "largest_force_left_ev_angstrom": 0.08, "structure_from_learned_potential": {"lattice_angstrom": [[9.228, 5.328, 0.0], [-9.228, 5.328, 0.0], [0.0, 0.0, 43.605]], "sites_fractional": [["Si", 0.9949, 0.5001, 0.6283], ["Si", 0.164, 0.8325, 0.6261], ["Si", 0.0062, 0.0018, 0.6302], ["Si", 0.1564, 0.3349, 0.629], ["Si", 0.3321, 0.6676, 0.6306], ["Si", 0.33, 0.1791, 0.6311], ["Si", 0.5036, 0.5082, 0.6277], ["Si", 0.6689, 0.8384, 0.6274], ["Si", 0.499, 0.0036, 0.6272], ["Si", 0.657, 0.3319, 0.6302], ["Si", 0.8324, 0.6715, 0.6282], ["Si", 0.8304, 0.1694, 0.6265], ["C", 0.1661, 0.6656, 0.6143], ["C", 0.3313, 0.0071, 0.6155], ["C", 0.1642, 0.1712, 0.6147], ["C", 0.3307, 0.5011, 0.6156], ["C", 0.4979, 0.8345, 0.6147], ["C", 0.4971, 0.3376, 0.6143], ["C", 0.6673, 0.6718, 0.6128], ["C", 0.8377, 0.0037, 0.6147], ["C", 0.6634, 0.1702, 0.6134], ["C", 0.8272, 0.5002, 0.6154], ["C", 0.9989, 0.8354, 0.6132], ["C", 0.996, 0.3365, 0.6125], ["Si", 0.1669, 0.6659, 0.5709], ["Si", 0.3331, 0.0023, 0.5713], ["Si", 0.1662, 0.1673, 0.5713], ["Si", 0.3326, 0.5, 0.5714], ["Si", 0.4991, 0.8329, 0.571], ["Si", 0.4993, 0.3337, 0.571], ["Si", 0.6669, 0.6673, 0.5702], ["Si", 0.8349, 0.0006, 0.571], ["Si", 0.6662, 0.1679, 0.5705], ["Si", 0.8317, 0.4995, 0.5713], ["Si", 0.9994, 0.8339, 0.5704], ["Si", 0.9996, 0.3339, 0.5702], ["C", 0.1667, 0.5, 0.5564], ["C", 0.3333, 0.8333, 0.5564], ["C", 0.1667, 1.0, 0.5564], ["C", 0.3333, 0.3333, 0.5564], ["C", 0.5, 0.6667, 0.5564], ["C", 0.5, 0.1667, 0.5564], ["C", 0.6667, 0.5, 0.5564], ["C", 0.8333, 0.8333, 0.5564], ["C", 0.6667, 1.0, 0.5564], ["C", 0.8333, 0.3333, 0.5564], ["C", 0.0, 0.6667, 0.5564], ["C", 0.0, 0.1667, 0.5564], ["Si", 0.1667, 0.5, 0.513], ["Si", 0.3333, 0.8333, 0.513], ["Si", 0.1667, 1.0, 0.513], ["Si", 0.3333, 0.3333, 0.513], ["Si", 0.5, 0.6667, 0.513], ["Si", 0.5, 0.1667, 0.513], ["Si", 0.6667, 0.5, 0.513], ["Si", 0.8333, 0.8333, 0.513], ["Si", 0.6667, 1.0, 0.513], ["Si", 0.8333, 0.3333, 0.513], ["Si", 0.0, 0.6667, 0.513], ["Si", 0.0, 0.1667, 0.513], ["C", 0.1667, 0.6667, 0.4985], ["C", 0.3333, 0.0, 0.4985], ["C", 0.1667, 0.1667, 0.4985], ["C", 0.3333, 0.5, 0.4985], ["C", 0.5, 0.8333, 0.4985], ["C", 0.5, 0.3333, 0.4985], ["C", 0.6667, 0.6667, 0.4985], ["C", 0.8333, 0.0, 0.4985], ["C", 0.6667, 0.1667, 0.4985], ["C", 0.8333, 0.5, 0.4985], ["C", 0.0, 0.8333, 0.4985], ["C", 0.0, 0.3333, 0.4985], ["Si", 0.1667, 0.6667, 0.4552], ["Si", 0.3333, 0.0, 0.4552], ["Si", 0.1667, 0.1667, 0.4552], ["Si", 0.3333, 0.5, 0.4552], ["Si", 0.5, 0.8333, 0.4552], ["Si", 0.5, 0.3333, 0.4552], ["Si", 0.6667, 0.6667, 0.4552], ["Si", 0.8333, 0.0, 0.4552], ["Si", 0.6667, 0.1667, 0.4552], ["Si", 0.8333, 0.5, 0.4552], ["Si", 0.0, 0.8333, 0.4552], ["Si", 0.0, 0.3333, 0.4552], ["C", 1.0, 0.5, 0.4409], ["C", 0.1667, 0.8333, 0.4409], ["C", 0.0, 0.0, 0.4409], ["C", 0.1667, 0.3333, 0.4409], ["C", 0.3333, 0.6667, 0.4409], ["C", 0.3333, 0.1667, 0.4409], ["C", 0.5, 0.5, 0.4409], ["C", 0.6667, 0.8333, 0.4409], ["C", 0.5, 1.0, 0.4409], ["C", 0.6667, 0.3333, 0.4409], ["C", 0.8333, 0.6667, 0.4409], ["C", 0.8333, 0.1667, 0.4409], ["Si", 1.0, 0.5, 0.3975], ["Si", 0.1667, 0.8333, 0.3975], ["Si", 0.0, 0.0, 0.3975], ["Si", 0.1667, 0.3333, 0.3975], ["Si", 0.3333, 0.6667, 0.3975], ["Si", 0.3333, 0.1667, 0.3975], ["Si", 0.5, 0.5, 0.3975], ["Si", 0.6667, 0.8333, 0.3975], ["Si", 0.5, 1.0, 0.3975], ["Si", 0.6667, 0.3333, 0.3975], ["Si", 0.8333, 0.6667, 0.3975], ["Si", 0.8333, 0.1667, 0.3975], ["C", 0.1667, 0.6667, 0.383], ["C", 0.3333, 0.0, 0.383], ["C", 0.1667, 0.1667, 0.383], ["C", 0.3333, 0.5, 0.383], ["C", 0.5, 0.8333, 0.383], ["C", 0.5, 0.3333, 0.383], ["C", 0.6667, 0.6667, 0.383], ["C", 0.8333, 0.0, 0.383], ["C", 0.6667, 0.1667, 0.383], ["C", 0.8333, 0.5, 0.383], ["C", 0.0, 0.8333, 0.383], ["C", 0.0, 0.3333, 0.383], ["H", 0.1667, 0.6667, 0.3585], ["H", 0.3333, 0.0, 0.3585], ["H", 0.1667, 0.1667, 0.3585], ["H", 0.3333, 0.5, 0.3585], ["H", 0.5, 0.8333, 0.3585], ["H", 0.5, 0.3333, 0.3585], ["H", 0.6667, 0.6667, 0.3585], ["H", 0.8333, 0.0, 0.3585], ["H", 0.6667, 0.1667, 0.3585], ["H", 0.8333, 0.5, 0.3585], ["H", 0.0, 0.8333, 0.3585], ["H", 0.0, 0.3333, 0.3585], ["Si", 0.0064, 0.5009, 0.9996], ["Si", 0.1667, 0.8359, 0.0008], ["Si", 0.9999, 0.0013, 0.0016], ["Si", 0.1687, 0.3345, 0.9995], ["Si", 0.3381, 0.6736, 0.9996], ["Si", 0.3332, 0.1731, 0.999], ["Si", 0.5052, 0.5051, 0.0005], ["Si", 0.6695, 0.8367, 0.0003], ["Si", 0.5033, 0.0024, 0.9995], ["Si", 0.6685, 0.3331, 0.9997], ["Si", 0.8363, 0.6716, 0.9998], ["Si", 0.8332, 0.1653, 0.002], ["C", 0.1696, 0.6698, 0.0141], ["C", 0.3358, 0.0047, 0.0128], ["C", 0.1677, 0.1695, 0.0147], ["C", 0.3353, 0.5031, 0.0133], ["C", 0.5028, 0.8371, 0.0148], ["C", 0.5024, 0.3361, 0.0138], ["C", 0.6701, 0.6699, 0.0149], ["C", 0.8341, 0.001, 0.0159], ["C", 0.6673, 0.1678, 0.015], ["C", 0.837, 0.5026, 0.0126], ["C", 0.0011, 0.8347, 0.0154], ["C", 0.0021, 0.3335, 0.0145], ["Si", 0.1672, 0.6672, 0.0576], ["Si", 0.3339, 0.0011, 0.0572], ["Si", 0.1669, 0.1673, 0.0578], ["Si", 0.3336, 0.5006, 0.0573], ["Si", 0.5005, 0.8341, 0.0578], ["Si", 0.5003, 0.3336, 0.0575], ["Si", 0.6674, 0.6674, 0.0579], ["Si", 0.8332, 0.9999, 0.0584], ["Si", 0.6664, 0.1665, 0.058], ["Si", 0.834, 0.5006, 0.0571], ["Si", 0.9998, 0.8332, 0.0582], ["Si", 0.0005, 0.3333, 0.0578], ["C", 0.1667, 0.5, 0.0721], ["C", 0.3333, 0.8333, 0.0721], ["C", 0.1667, 1.0, 0.0721], ["C", 0.3333, 0.3333, 0.0721], ["C", 0.5, 0.6667, 0.0721], ["C", 0.5, 0.1667, 0.0721], ["C", 0.6667, 0.5, 0.0721], ["C", 0.8333, 0.8333, 0.0721], ["C", 0.6667, 1.0, 0.0721], ["C", 0.8333, 0.3333, 0.0721], ["C", 0.0, 0.6667, 0.0721], ["C", 0.0, 0.1667, 0.0721], ["Si", 0.1667, 0.5, 0.1155], ["Si", 0.3333, 0.8333, 0.1155], ["Si", 0.1667, 1.0, 0.1155], ["Si", 0.3333, 0.3333, 0.1155], ["Si", 0.5, 0.6667, 0.1155], ["Si", 0.5, 0.1667, 0.1155], ["Si", 0.6667, 0.5, 0.1155], ["Si", 0.8333, 0.8333, 0.1155], ["Si", 0.6667, 1.0, 0.1155], ["Si", 0.8333, 0.3333, 0.1155], ["Si", 0.0, 0.6667, 0.1155], ["Si", 0.0, 0.1667, 0.1155], ["C", 0.1667, 0.6667, 0.1299], ["C", 0.3333, 0.0, 0.1299], ["C", 0.1667, 0.1667, 0.1299], ["C", 0.3333, 0.5, 0.1299], ["C", 0.5, 0.8333, 0.1299], ["C", 0.5, 0.3333, 0.1299], ["C", 0.6667, 0.6667, 0.1299], ["C", 0.8333, 0.0, 0.1299], ["C", 0.6667, 0.1667, 0.1299], ["C", 0.8333, 0.5, 0.1299], ["C", 0.0, 0.8333, 0.1299], ["C", 0.0, 0.3333, 0.1299], ["Si", 0.1667, 0.6667, 0.1732], ["Si", 0.3333, 0.0, 0.1732], ["Si", 0.1667, 0.1667, 0.1732], ["Si", 0.3333, 0.5, 0.1732], ["Si", 0.5, 0.8333, 0.1732], ["Si", 0.5, 0.3333, 0.1732], ["Si", 0.6667, 0.6667, 0.1732], ["Si", 0.8333, 0.0, 0.1732], ["Si", 0.6667, 0.1667, 0.1732], ["Si", 0.8333, 0.5, 0.1732], ["Si", 0.0, 0.8333, 0.1732], ["Si", 0.0, 0.3333, 0.1732], ["C", 1.0, 0.5, 0.1875], ["C", 0.1667, 0.8333, 0.1875], ["C", 0.0, 0.0, 0.1875], ["C", 0.1667, 0.3333, 0.1875], ["C", 0.3333, 0.6667, 0.1875], ["C", 0.3333, 0.1667, 0.1875], ["C", 0.5, 0.5, 0.1875], ["C", 0.6667, 0.8333, 0.1875], ["C", 0.5, 1.0, 0.1875], ["C", 0.6667, 0.3333, 0.1875], ["C", 0.8333, 0.6667, 0.1875], ["C", 0.8333, 0.1667, 0.1875], ["Si", 1.0, 0.5, 0.231], ["Si", 0.1667, 0.8333, 0.231], ["Si", 0.0, 0.0, 0.231], ["Si", 0.1667, 0.3333, 0.231], ["Si", 0.3333, 0.6667, 0.231], ["Si", 0.3333, 0.1667, 0.231], ["Si", 0.5, 0.5, 0.231], ["Si", 0.6667, 0.8333, 0.231], ["Si", 0.5, 1.0, 0.231], ["Si", 0.6667, 0.3333, 0.231], ["Si", 0.8333, 0.6667, 0.231], ["Si", 0.8333, 0.1667, 0.231], ["C", 0.1667, 0.6667, 0.2454], ["C", 0.3333, 0.0, 0.2454], ["C", 0.1667, 0.1667, 0.2454], ["C", 0.3333, 0.5, 0.2454], ["C", 0.5, 0.8333, 0.2454], ["C", 0.5, 0.3333, 0.2454], ["C", 0.6667, 0.6667, 0.2454], ["C", 0.8333, 0.0, 0.2454], ["C", 0.6667, 0.1667, 0.2454], ["C", 0.8333, 0.5, 0.2454], ["C", 0.0, 0.8333, 0.2454], ["C", 0.0, 0.3333, 0.2454], ["H", 0.1667, 0.6667, 0.27], ["H", 0.3333, 0.0, 0.27], ["H", 0.1667, 0.1667, 0.27], ["H", 0.3333, 0.5, 0.27], ["H", 0.5, 0.8333, 0.27], ["H", 0.5, 0.3333, 0.27], ["H", 0.6667, 0.6667, 0.27], ["H", 0.8333, 0.0, 0.27], ["H", 0.6667, 0.1667, 0.27], ["H", 0.8333, 0.5, 0.27], ["H", 0.0, 0.8333, 0.27], ["H", 0.0, 0.3333, 0.27], ["O", 0.7505, 0.2514, 0.7123], ["O", 0.1497, 0.8367, 0.9632], ["Ta", 0.6566, 0.6574, 0.9339], ["O", 0.6697, 0.5227, 0.9076], ["Ta", 0.1302, 0.9055, 0.6984], ["La", 0.7841, 0.6451, 0.7682], ["N", 0.673, 0.8398, 0.9609], ["Ta", 0.2087, 0.4716, 0.8637], ["O", 0.0137, 0.1773, 0.9196], ["O", 0.2108, 0.8836, 0.8479], ["O", 0.8821, 0.3115, 0.8207], ["Ta", 0.3607, 0.6077, 0.7098], ["N", 0.6708, 0.0088, 0.9131], ["O", 0.2933, 0.0836, 0.7963], ["O", 0.8564, 0.8501, 0.7219], ["O", 0.822, 0.1761, 0.6633], ["O", 0.8382, 0.8412, 0.9145], ["O", 0.5828, 0.1984, 0.8961], ["N", 0.337, 0.4046, 0.715], ["N", 0.3258, 0.2178, 0.6706], ["Ta", 0.1017, 0.902, 0.8115], ["O", 0.5255, 0.522, 0.9629], ["O", 0.7734, 0.4559, 0.8567], ["O", 0.5072, 0.4602, 0.853], ["O", 0.3199, 0.9824, 0.7073], ["N", 0.1174, 0.3247, 0.6681], ["O", 0.6816, 0.8393, 0.6646], ["O", 0.1545, 0.0288, 0.9125], ["O", 0.2381, 0.396, 0.9041], ["La", 0.5489, 0.0046, 0.8605], ["O", 0.147, 0.2123, 0.764], ["O", 0.5271, 0.2088, 0.8402], ["La", 0.8341, 0.2791, 0.7645], ["N", 0.544, 0.0382, 0.7891], ["O", 0.8376, 0.6856, 0.9614], ["O", 0.9817, 0.4834, 0.6656], ["O", 0.1721, 0.8066, 0.7819], ["N", 0.3141, 0.702, 0.7431], ["Ta", 0.944, 0.3228, 0.6925], ["O", 0.8318, 0.6878, 0.6654], ["Ta", 0.5436, 0.1112, 0.7017], ["O", 0.0321, 0.2843, 0.8642], ["N", 0.0769, 0.0746, 0.8274], ["O", 0.0393, 0.0024, 0.6678], ["O", 0.3243, 0.1928, 0.9619], ["O", 0.1525, 0.564, 0.9029], ["O", 0.824, 0.1521, 0.9642], ["O", 0.6546, 0.6389, 0.8062], ["O", 0.512, 0.0006, 0.9615], ["O", 0.438, 0.363, 0.7963], ["Ta", 0.121, 0.6586, 0.7524], ["O", 0.6786, 0.3601, 0.7833], ["O", 0.9131, 0.1315, 0.7872], ["Ta", 0.9459, 0.0356, 0.75], ["O", 0.5013, 0.2431, 0.7251], ["O", 0.5104, 0.0122, 0.6644], ["Ta", 0.2353, 0.2246, 0.9262], ["N", 0.8702, 0.3271, 0.9146], ["Ta", 0.5309, 0.8688, 0.7652], ["Ta", 0.5092, 0.1964, 0.7979], ["O", 0.9669, 0.5321, 0.7819], ["Ta", 0.9254, 0.5081, 0.8286], ["O", 0.5317, 0.5307, 0.6652], ["Ta", 0.177, 0.7475, 0.88], ["Ta", 0.9362, 0.1513, 0.8319], ["O", 0.3339, 0.6601, 0.6687], ["Ta", 0.5821, 0.3743, 0.8773], ["O", 0.3519, 0.6974, 0.9623], ["N", 0.3677, 0.8473, 0.8988], ["Ta", 0.4617, 0.5561, 0.8191], ["O", 0.5253, 0.6937, 0.9128], ["O", 0.0306, 0.4675, 0.7278], ["O", 0.0306, 0.4925, 0.9629], ["O", 0.6194, 0.3145, 0.6679], ["O", 0.1212, 0.0502, 0.724], ["N", 0.1061, 0.5806, 0.8487], ["O", 0.4642, 0.7165, 0.7948], ["Ta", 0.1727, 0.2273, 0.6977], ["O", 0.4029, 0.6312, 0.8542], ["Ta", 0.8364, 0.0074, 0.9339], ["Ta", 0.6929, 0.201, 0.9307], ["O", 0.0267, 0.7388, 0.9027], ["Ta", 0.4981, 0.3778, 0.6971], ["Ta", 0.4835, 0.8351, 0.9319], ["O", 0.7645, 0.0136, 0.8471], ["Ta", 0.0257, 0.8641, 0.9362], ["O", 0.9484, 0.707, 0.8211], ["O", 0.3969, 0.2827, 0.9017], ["O", 0.1493, 0.8171, 0.6628], ["O", 0.7259, 0.9234, 0.7612], ["O", 0.1723, 0.3357, 0.9613], ["O", 0.6678, 0.3148, 0.9625], ["Ta", 0.7135, 0.7275, 0.6945], ["O", 0.5509, 0.9821, 0.7276], ["N", 0.9899, 0.9919, 0.9628], ["N", 0.2355, 0.4032, 0.822], ["N", 0.551, 0.7141, 0.7191], ["Ta", 0.0602, 0.396, 0.9286], ["O", 0.0431, 0.7391, 0.7244], ["Ta", 0.2293, 0.2369, 0.8012], ["N", 0.9704, 0.1811, 0.7198], ["O", 0.978, 0.8992, 0.7775], ["O", 0.6681, 0.5425, 0.7168]]}, "structure_after_r2scan": {"lattice_angstrom": [[9.228, 5.328, 0.0], [-9.228, 5.328, 0.0], [0.0, 0.0, 43.605]], "sites_fractional": [["Si", 0.9944, 0.4966, 0.6285], ["Si", 0.1637, 0.8295, 0.626], ["Si", 0.006, 0.9989, 0.63], ["Si", 0.1558, 0.3311, 0.6288], ["Si", 0.3322, 0.6647, 0.6304], ["Si", 0.3296, 0.1746, 0.6305], ["Si", 0.5033, 0.505, 0.6275], ["Si", 0.6685, 0.8354, 0.6275], ["Si", 0.4983, 0.0001, 0.6272], ["Si", 0.6567, 0.3285, 0.6298], ["Si", 0.8324, 0.6684, 0.6279], ["Si", 0.8289, 0.1657, 0.6265], ["C", 0.1657, 0.6628, 0.6144], ["C", 0.3309, 0.0034, 0.6152], ["C", 0.1639, 0.1682, 0.6144], ["C", 0.3306, 0.4983, 0.6157], ["C", 0.4979, 0.8319, 0.6147], ["C", 0.4971, 0.335, 0.6141], ["C", 0.667, 0.6691, 0.6128], ["C", 0.8369, 0.001, 0.6147], ["C", 0.6626, 0.167, 0.6133], ["C", 0.8275, 0.4976, 0.6155], ["C", 0.9988, 0.8326, 0.6132], ["C", 0.9951, 0.3333, 0.6126], ["Si", 0.1666, 0.6652, 0.5709], ["Si", 0.333, 0.0016, 0.5712], ["Si", 0.1661, 0.1668, 0.5711], ["Si", 0.3325, 0.4993, 0.5714], ["Si", 0.4992, 0.8324, 0.571], ["Si", 0.4992, 0.3332, 0.5709], ["Si", 0.6669, 0.667, 0.5703], ["Si", 0.8349, 0.0002, 0.571], ["Si", 0.666, 0.1674, 0.5705], ["Si", 0.8317, 0.4989, 0.5713], ["Si", 0.9993, 0.8335, 0.5704], ["Si", 0.9994, 0.3334, 0.5703], ["C", 0.1667, 0.5, 0.5564], ["C", 0.3333, 0.8333, 0.5564], ["C", 0.1667, 1.0, 0.5564], ["C", 0.3333, 0.3333, 0.5564], ["C", 0.5, 0.6667, 0.5564], ["C", 0.5, 0.1667, 0.5564], ["C", 0.6667, 0.5, 0.5564], ["C", 0.8333, 0.8333, 0.5564], ["C", 0.6667, 1.0, 0.5564], ["C", 0.8333, 0.3333, 0.5564], ["C", 0.0, 0.6667, 0.5564], ["C", 0.0, 0.1667, 0.5564], ["Si", 0.1667, 0.5, 0.513], ["Si", 0.3333, 0.8333, 0.513], ["Si", 0.1667, 1.0, 0.513], ["Si", 0.3333, 0.3333, 0.513], ["Si", 0.5, 0.6667, 0.513], ["Si", 0.5, 0.1667, 0.513], ["Si", 0.6667, 0.5, 0.513], ["Si", 0.8333, 0.8333, 0.513], ["Si", 0.6667, 1.0, 0.513], ["Si", 0.8333, 0.3333, 0.513], ["Si", 0.0, 0.6667, 0.513], ["Si", 0.0, 0.1667, 0.513], ["C", 0.1667, 0.6667, 0.4985], ["C", 0.3333, 0.0, 0.4985], ["C", 0.1667, 0.1667, 0.4985], ["C", 0.3333, 0.5, 0.4985], ["C", 0.5, 0.8333, 0.4985], ["C", 0.5, 0.3333, 0.4985], ["C", 0.6667, 0.6667, 0.4985], ["C", 0.8333, 0.0, 0.4985], ["C", 0.6667, 0.1667, 0.4985], ["C", 0.8333, 0.5, 0.4985], ["C", 0.0, 0.8333, 0.4985], ["C", 0.0, 0.3333, 0.4985], ["Si", 0.1667, 0.6667, 0.4552], ["Si", 0.3333, 0.0, 0.4552], ["Si", 0.1667, 0.1667, 0.4552], ["Si", 0.3333, 0.5, 0.4552], ["Si", 0.5, 0.8333, 0.4552], ["Si", 0.5, 0.3333, 0.4552], ["Si", 0.6667, 0.6667, 0.4552], ["Si", 0.8333, 0.0, 0.4552], ["Si", 0.6667, 0.1667, 0.4552], ["Si", 0.8333, 0.5, 0.4552], ["Si", 0.0, 0.8333, 0.4552], ["Si", 0.0, 0.3333, 0.4552], ["C", 1.0, 0.5, 0.4409], ["C", 0.1667, 0.8333, 0.4409], ["C", 0.0, 0.0, 0.4409], ["C", 0.1667, 0.3333, 0.4409], ["C", 0.3333, 0.6667, 0.4409], ["C", 0.3333, 0.1667, 0.4409], ["C", 0.5, 0.5, 0.4409], ["C", 0.6667, 0.8333, 0.4409], ["C", 0.5, 1.0, 0.4409], ["C", 0.6667, 0.3333, 0.4409], ["C", 0.8333, 0.6667, 0.4409], ["C", 0.8333, 0.1667, 0.4409], ["Si", 1.0, 0.5, 0.3975], ["Si", 0.1667, 0.8333, 0.3975], ["Si", 0.0, 0.0, 0.3975], ["Si", 0.1667, 0.3333, 0.3975], ["Si", 0.3333, 0.6667, 0.3975], ["Si", 0.3333, 0.1667, 0.3975], ["Si", 0.5, 0.5, 0.3975], ["Si", 0.6667, 0.8333, 0.3975], ["Si", 0.5, 1.0, 0.3975], ["Si", 0.6667, 0.3333, 0.3975], ["Si", 0.8333, 0.6667, 0.3975], ["Si", 0.8333, 0.1667, 0.3975], ["C", 0.1667, 0.6667, 0.383], ["C", 0.3333, 0.0, 0.383], ["C", 0.1667, 0.1667, 0.383], ["C", 0.3333, 0.5, 0.383], ["C", 0.5, 0.8333, 0.383], ["C", 0.5, 0.3333, 0.383], ["C", 0.6667, 0.6667, 0.383], ["C", 0.8333, 0.0, 0.383], ["C", 0.6667, 0.1667, 0.383], ["C", 0.8333, 0.5, 0.383], ["C", 0.0, 0.8333, 0.383], ["C", 0.0, 0.3333, 0.383], ["H", 0.1667, 0.6667, 0.3585], ["H", 0.3333, 0.0, 0.3585], ["H", 0.1667, 0.1667, 0.3585], ["H", 0.3333, 0.5, 0.3585], ["H", 0.5, 0.8333, 0.3585], ["H", 0.5, 0.3333, 0.3585], ["H", 0.6667, 0.6667, 0.3585], ["H", 0.8333, 0.0, 0.3585], ["H", 0.6667, 0.1667, 0.3585], ["H", 0.8333, 0.5, 0.3585], ["H", 0.0, 0.8333, 0.3585], ["H", 0.0, 0.3333, 0.3585], ["Si", 0.0063, 0.4978, 0.9995], ["Si", 0.1662, 0.8327, 0.0008], ["Si", 0.0003, 0.9986, 0.0013], ["Si", 0.1688, 0.3317, 0.9996], ["Si", 0.3376, 0.6706, 0.9997], ["Si", 0.3331, 0.1699, 0.9992], ["Si", 0.505, 0.502, 0.0004], ["Si", 0.6691, 0.8333, 0.0003], ["Si", 0.5029, 0.9994, 0.9994], ["Si", 0.668, 0.3299, 0.9995], ["Si", 0.8361, 0.668, 0.9999], ["Si", 0.8331, 0.1628, 0.002], ["C", 0.1692, 0.6671, 0.014], ["C", 0.3354, 0.0018, 0.0128], ["C", 0.1678, 0.1668, 0.0148], ["C", 0.3356, 0.5009, 0.0132], ["C", 0.5025, 0.8344, 0.0147], ["C", 0.5024, 0.3336, 0.0137], ["C", 0.6699, 0.667, 0.0149], ["C", 0.8343, 0.9986, 0.0156], ["C", 0.6672, 0.1652, 0.0149], ["C", 0.8368, 0.4995, 0.0125], ["C", 0.0009, 0.832, 0.0154], ["C", 0.0017, 0.3309, 0.0145], ["Si", 0.167, 0.6667, 0.0575], ["Si", 0.3338, 0.0005, 0.0571], ["Si", 0.1667, 0.1667, 0.0578], ["Si", 0.3337, 0.5002, 0.0573], ["Si", 0.5006, 0.8337, 0.0577], ["Si", 0.5003, 0.3332, 0.0574], ["Si", 0.6674, 0.6669, 0.0579], ["Si", 0.8332, 0.9994, 0.0582], ["Si", 0.6663, 0.166, 0.0579], ["Si", 0.834, 0.5, 0.057], ["Si", 0.9997, 0.8328, 0.0581], ["Si", 0.0004, 0.3327, 0.0577], ["C", 0.1667, 0.5, 0.0721], ["C", 0.3333, 0.8333, 0.0721], ["C", 0.1667, 1.0, 0.0721], ["C", 0.3333, 0.3333, 0.0721], ["C", 0.5, 0.6667, 0.0721], ["C", 0.5, 0.1667, 0.0721], ["C", 0.6667, 0.5, 0.0721], ["C", 0.8333, 0.8333, 0.0721], ["C", 0.6667, 1.0, 0.0721], ["C", 0.8333, 0.3333, 0.0721], ["C", 0.0, 0.6667, 0.0721], ["C", 0.0, 0.1667, 0.0721], ["Si", 0.1667, 0.5, 0.1155], ["Si", 0.3333, 0.8333, 0.1155], ["Si", 0.1667, 1.0, 0.1155], ["Si", 0.3333, 0.3333, 0.1155], ["Si", 0.5, 0.6667, 0.1155], ["Si", 0.5, 0.1667, 0.1155], ["Si", 0.6667, 0.5, 0.1155], ["Si", 0.8333, 0.8333, 0.1155], ["Si", 0.6667, 1.0, 0.1155], ["Si", 0.8333, 0.3333, 0.1155], ["Si", 0.0, 0.6667, 0.1155], ["Si", 0.0, 0.1667, 0.1155], ["C", 0.1667, 0.6667, 0.1299], ["C", 0.3333, 0.0, 0.1299], ["C", 0.1667, 0.1667, 0.1299], ["C", 0.3333, 0.5, 0.1299], ["C", 0.5, 0.8333, 0.1299], ["C", 0.5, 0.3333, 0.1299], ["C", 0.6667, 0.6667, 0.1299], ["C", 0.8333, 0.0, 0.1299], ["C", 0.6667, 0.1667, 0.1299], ["C", 0.8333, 0.5, 0.1299], ["C", 0.0, 0.8333, 0.1299], ["C", 0.0, 0.3333, 0.1299], ["Si", 0.1667, 0.6667, 0.1732], ["Si", 0.3333, 0.0, 0.1732], ["Si", 0.1667, 0.1667, 0.1732], ["Si", 0.3333, 0.5, 0.1732], ["Si", 0.5, 0.8333, 0.1732], ["Si", 0.5, 0.3333, 0.1732], ["Si", 0.6667, 0.6667, 0.1732], ["Si", 0.8333, 0.0, 0.1732], ["Si", 0.6667, 0.1667, 0.1732], ["Si", 0.8333, 0.5, 0.1732], ["Si", 0.0, 0.8333, 0.1732], ["Si", 0.0, 0.3333, 0.1732], ["C", 1.0, 0.5, 0.1875], ["C", 0.1667, 0.8333, 0.1875], ["C", 0.0, 0.0, 0.1875], ["C", 0.1667, 0.3333, 0.1875], ["C", 0.3333, 0.6667, 0.1875], ["C", 0.3333, 0.1667, 0.1875], ["C", 0.5, 0.5, 0.1875], ["C", 0.6667, 0.8333, 0.1875], ["C", 0.5, 1.0, 0.1875], ["C", 0.6667, 0.3333, 0.1875], ["C", 0.8333, 0.6667, 0.1875], ["C", 0.8333, 0.1667, 0.1875], ["Si", 1.0, 0.5, 0.231], ["Si", 0.1667, 0.8333, 0.231], ["Si", 0.0, 0.0, 0.231], ["Si", 0.1667, 0.3333, 0.231], ["Si", 0.3333, 0.6667, 0.231], ["Si", 0.3333, 0.1667, 0.231], ["Si", 0.5, 0.5, 0.231], ["Si", 0.6667, 0.8333, 0.231], ["Si", 0.5, 1.0, 0.231], ["Si", 0.6667, 0.3333, 0.231], ["Si", 0.8333, 0.6667, 0.231], ["Si", 0.8333, 0.1667, 0.231], ["C", 0.1667, 0.6667, 0.2454], ["C", 0.3333, 0.0, 0.2454], ["C", 0.1667, 0.1667, 0.2454], ["C", 0.3333, 0.5, 0.2454], ["C", 0.5, 0.8333, 0.2454], ["C", 0.5, 0.3333, 0.2454], ["C", 0.6667, 0.6667, 0.2454], ["C", 0.8333, 0.0, 0.2454], ["C", 0.6667, 0.1667, 0.2454], ["C", 0.8333, 0.5, 0.2454], ["C", 0.0, 0.8333, 0.2454], ["C", 0.0, 0.3333, 0.2454], ["H", 0.1667, 0.6667, 0.27], ["H", 0.3333, 0.0, 0.27], ["H", 0.1667, 0.1667, 0.27], ["H", 0.3333, 0.5, 0.27], ["H", 0.5, 0.8333, 0.27], ["H", 0.5, 0.3333, 0.27], ["H", 0.6667, 0.6667, 0.27], ["H", 0.8333, 0.0, 0.27], ["H", 0.6667, 0.1667, 0.27], ["H", 0.8333, 0.5, 0.27], ["H", 0.0, 0.8333, 0.27], ["H", 0.0, 0.3333, 0.27], ["O", 0.7518, 0.248, 0.7127], ["O", 0.1495, 0.8313, 0.9631], ["Ta", 0.6578, 0.6511, 0.9337], ["O", 0.6694, 0.5166, 0.907], ["Ta", 0.1313, 0.8943, 0.6989], ["La", 0.7872, 0.633, 0.7679], ["N", 0.6729, 0.8339, 0.9608], ["Ta", 0.2059, 0.4573, 0.8632], ["O", 0.0122, 0.1699, 0.9199], ["O", 0.2133, 0.8689, 0.8473], ["O", 0.8819, 0.2969, 0.821], ["Ta", 0.3593, 0.5962, 0.7089], ["N", 0.6707, 0.0026, 0.9131], ["O", 0.2928, 0.07, 0.7959], ["O", 0.8555, 0.8382, 0.7217], ["O", 0.8174, 0.1693, 0.6635], ["O", 0.8376, 0.8347, 0.9146], ["O", 0.5826, 0.1926, 0.8965], ["N", 0.3372, 0.3931, 0.7146], ["N", 0.3257, 0.21, 0.6702], ["Ta", 0.102, 0.8873, 0.8113], ["O", 0.526, 0.5169, 0.9628], ["O", 0.7715, 0.4433, 0.8564], ["O", 0.5065, 0.4467, 0.8519], ["O", 0.3205, 0.9723, 0.7078], ["N", 0.1146, 0.315, 0.668], ["O", 0.6817, 0.8338, 0.6648], ["O", 0.1529, 0.0214, 0.9118], ["O", 0.2352, 0.3859, 0.904], ["La", 0.55, 0.9971, 0.8602], ["O", 0.1473, 0.2011, 0.7634], ["O", 0.5255, 0.1972, 0.8401], ["La", 0.8338, 0.2648, 0.7647], ["N", 0.5457, 0.0266, 0.7891], ["O", 0.8378, 0.681, 0.9614], ["O", 0.9821, 0.4766, 0.6659], ["O", 0.174, 0.7922, 0.7821], ["N", 0.3164, 0.6923, 0.7425], ["Ta", 0.9437, 0.3143, 0.6924], ["O", 0.8327, 0.6825, 0.6653], ["Ta", 0.5469, 0.1039, 0.7018], ["O", 0.0313, 0.2688, 0.8642], ["N", 0.0758, 0.0585, 0.8269], ["O", 0.0414, 0.9993, 0.6676], ["O", 0.3243, 0.1859, 0.9619], ["O", 0.1513, 0.5537, 0.9026], ["O", 0.8234, 0.1477, 0.9641], ["O", 0.651, 0.6235, 0.8049], ["O", 0.5134, 0.9972, 0.9613], ["O", 0.4362, 0.3505, 0.7951], ["Ta", 0.1232, 0.6455, 0.7523], ["O", 0.6796, 0.3478, 0.7832], ["O", 0.9141, 0.1179, 0.787], ["Ta", 0.9448, 0.023, 0.7495], ["O", 0.498, 0.2311, 0.7246], ["O", 0.5081, 0.0051, 0.6644], ["Ta", 0.2348, 0.216, 0.9264], ["N", 0.8694, 0.3207, 0.9145], ["Ta", 0.5302, 0.8558, 0.7646], ["Ta", 0.5088, 0.184, 0.7977], ["O", 0.9676, 0.5182, 0.782], ["Ta", 0.924, 0.4938, 0.8282], ["O", 0.5322, 0.5248, 0.6653], ["Ta", 0.1769, 0.7353, 0.8801], ["Ta", 0.9352, 0.1361, 0.8318], ["O", 0.3345, 0.6553, 0.6683], ["Ta", 0.583, 0.3662, 0.877], ["O", 0.3515, 0.6929, 0.9622], ["N", 0.3682, 0.836, 0.8986], ["Ta", 0.4585, 0.541, 0.818], ["O", 0.5267, 0.6881, 0.9126], ["O", 0.0337, 0.4566, 0.728], ["O", 0.0304, 0.4876, 0.9627], ["O", 0.6183, 0.3071, 0.6676], ["O", 0.1196, 0.0398, 0.7235], ["N", 0.105, 0.5673, 0.8483], ["O", 0.4608, 0.7005, 0.7938], ["Ta", 0.1732, 0.2156, 0.6965], ["O", 0.3996, 0.6143, 0.8531], ["Ta", 0.8347, 0.0004, 0.9341], ["Ta", 0.6917, 0.1945, 0.931], ["O", 0.03, 0.7339, 0.9027], ["Ta", 0.4988, 0.3696, 0.697], ["Ta", 0.4849, 0.8285, 0.9321], ["O", 0.7619, 0.9984, 0.8465], ["Ta", 0.0256, 0.8573, 0.9361], ["O", 0.9476, 0.6934, 0.8208], ["O", 0.3964, 0.2748, 0.9019], ["O", 0.1508, 0.8121, 0.6629], ["O", 0.7252, 0.9093, 0.7614], ["O", 0.1716, 0.3295, 0.9615], ["O", 0.6669, 0.3105, 0.9623], ["Ta", 0.712, 0.7189, 0.694], ["O", 0.5559, 0.9752, 0.7275], ["N", 0.9919, 0.9885, 0.9624], ["N", 0.2319, 0.3858, 0.8218], ["N", 0.5486, 0.7028, 0.7189], ["Ta", 0.0588, 0.388, 0.9288], ["O", 0.0438, 0.7271, 0.725], ["Ta", 0.2287, 0.222, 0.8004], ["N", 0.9648, 0.1675, 0.7196], ["O", 0.9807, 0.8858, 0.7767], ["O", 0.6685, 0.5342, 0.7164]]}, "definitions": "The barrier for holes is the channel's valence edge less the insulator's, and that for electrons is the insulator's conduction edge less the channel's. By our own rule, the glass's valence edge passes over one filled level for every 20 anions, which in oxides usually puts it 0.2 to 0.7 eV under the highest, and with nitrogen can put it further. Its conduction edge passes over up to as many empty levels that are spread over fewer than ten atoms.", "run_times": ["r²SCAN and HSE06 on the channel's crystal (8 atoms): 8 s on 16 vCPUs (Intel Xeon).", "melt, quench and vibrations of the glass with PET-MAD, 6 runs (99 atoms): 1,148 to 2,768 s each on 4 vCPUs (AMD EPYC, Intel Xeon).", "r²SCAN relaxation of the glass in the DFT code, 6 runs (99 atoms): 206 to 653 s each on 16 vCPUs (AMD EPYC, Intel Xeon).", "levels of the glass in the DFT code, once with HSE06 and twice with dielectric-dependent PBE0, 6 runs (99 atoms): 255 to 843 s each on 16 vCPUs (AMD EPYC).", "melt and quench of the insulator on the channel with PET-MAD, 10 runs (271 atoms): 678 to 1,965 s each on 16 vCPUs (AMD EPYC, Intel Xeon).", "r²SCAN relaxation of the stack in the DFT code, 10 runs (367 atoms): 216 to 543 s each on 16 vCPUs (AMD EPYC, Intel Xeon)."]}